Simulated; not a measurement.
{"formula": "Bi3Sb2", "space_group": "Cm", "property": "band gap", "method": {"name": "HSE06, without phonons or spin–orbit coupling, but for the values that name the coupling", "program": "dft", "known_error": "In our tests HSE06 closed several narrow gaps, of up to 0.3 eV, and an optical one of 0.75 eV. A zero can also be false where the real crystal has a lower symmetry."}, "caution": "The crystal's structure or ground state is in some doubt; see the notes after the results.", "values": {"band_gap_eV": 0.0, "band_gap_with_spin_orbit_eV": 0.0}, "structure": {"cell": {"a": 8.265, "b": 4.449, "c": 18.411, "beta": 95.87}, "sites": [["Bi", "2a", 0, 0, 0], ["Bi", "2a", 0.0591, 0, 0.2953], ["Bi", "2a", 0.2017, 0, 0.6035], ["Bi", "2a", 0.4008, 0, 0.1979], ["Bi", "2a", 0.6004, 0, 0.8018], ["Bi", "2a", 0.8042, 0, 0.4056], ["Sb", "2a", 0.2524, 0, 0.8945], ["Sb", "2a", 0.4552, 0, 0.4982], ["Sb", "2a", 0.6528, 0, 0.0927], ["Sb", "2a", 0.8531, 0, 0.6963]], "relaxed_in": "r²SCAN+rVV10", "starting_structure": "a guess, made by putting other elements into another crystal's structure, and relaxing or resizing it with learned potentials"}, "ground_state": {"method": "r²SCAN+rVV10", "program": "dft", "energy_above_hull_meV_per_atom": 6, "band_gap_eV": 0.0, "band_gap_with_spin_orbit_eV": 0.0, "magnetic_order": "none"}, "notes_on_the_results": {"notes": ["The valence and conduction bands overlap, by at least 0.03 eV.", "When HSE06 is made self-consistent with spin–orbit coupling, any gap is still under 0.05 eV.", "The remaining notes are on the crystal's structure and ground state.", "The ground state's bands, in r²SCAN+rVV10, touch or overlap only slightly, and that functional can close a real gap."]}, "run_times": {"this_property": ["HSE06 single point with band energies (10 atoms, 60 k-points, bands at 9 k-points): 38 s on 16 vCPUs (AMD EPYC).", "HSE06+SOC single point with band energies (10 atoms, 60 k-points, bands at 2 k-points): 5.1 min on 32 vCPUs (AMD EPYC).", "Together these used 2.9 vCPU-hours."]}}